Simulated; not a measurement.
{"formula": "Ti3Zn3N", "space_group": "Fd-3m", "property": "phonon-limited electrical resistivity", "method": {"name": "An attempt at harmonic phonons and their coupling to each spin's electrons by linear response in PBEsol, without spin–orbit coupling", "program": "dft", "known_error": "It leaves out magnons and disorder of the spins, and in our tests it gave 0.24 to 0.79 times the measured resistivities of seven magnets that are ordered at 300 K, and Fe's current a polarisation of 21%, against 77% measured in a film (arXiv:2412.20531)."}, "notes": ["It's in PBEsol since the DFT code's linear response in r²SCAN doesn't take magnets."], "caution": "The crystal's structure or ground state is in some doubt; see the notes after the results.", "values": {"resistivity_300K_microohm_cm": null}, "structure": {"origin_choice": 2, "cell": {"a": 11.4}, "sites": [["Ti", "48f", 0.4445, 0.125, 0.125], ["Zn", "16c", 0, 0, 0], ["Zn", "32e", 0.2089, 0.2089, 0.2089], ["N", "16d", 0.5, 0.5, 0.5]], "relaxed_in": "r²SCAN", "starting_structure": "a calculated one from the Materials Project"}, "ground_state": {"method": "r²SCAN", "program": "dft", "energy_above_hull_meV_per_atom": 0, "magnetic_order": "antiferromagnetic", "kind_of_order_is_decided_in_this_method": false}, "notes_on_the_results": {"notes": ["No value is given. PBEsol loses its moments, so the response would be of another state than the ground state's. Either state may be the real one.", "The remaining notes are on the crystal's structure and ground state.", "The magnetic order is undecided, since the lowest states are too close to rank with confidence. DFT often gives a metal weak moments that the real one lacks, so this one's may not be real."]}, "run_times": {"this_property": ["PBEsol single point, 2 runs (28 atoms): 26 s (3×3×3 k-mesh, spin-polarised) and 34 s (6×6×6 k-mesh) on 4 vCPUs (AMD EPYC).", "PBEsol single point (28 atoms, 6×6×6 k-mesh, spin-polarised): 43 s on 16 vCPUs (AMD EPYC).", "PBEsol relaxation (28 atoms, 5×5×5 k-mesh, 7 steps): 20 s on 16 vCPUs (AMD EPYC).", "Together these used 21 vCPU-minutes."]}}